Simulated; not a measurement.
{"defect": "a vacancy of O", "place": "5.7 Å into the amorphous HfO₂ from interface 1, the upper (001) face of Ge under HfO₂", "stack": "HfO₂ on Ge(001)", "series": ["the O vacancy in a stack of HfO₂ on Ge(001), by its depth at interface 1, the upper (001) face of Ge under HfO₂"], "model": "The clean cell has 215 atoms and is 11.4 × 11.4 Å in the plane. It repeats 15 Å of Ge and 13 Å of amorphous HfO₂, with no vacuum. The cell is a periodic stack of 15 Å of Ge(001), at its own r²SCAN lattice in the plane, and 13 Å of amorphous HfO₂, of about 10.0 g/cm³. The channel's two faces have 24 Ge–O and 4 Ge–H bonds, and 2 Ge–Ge between their own atoms. The film has just enough oxygen to close every shell. The learned potentials NEP89 and PET-MAD melted the film and cooled it over about 160 ps, with restraints that kept the faces' chosen bonds, the layers and a small dipole, and kept it from crystallising. It was chosen from several such quenches for a clean gap and a weak field in the channel, in r²SCAN. r²SCAN made and undid 12 defects in it, to let it settle, and relaxed its atoms and its period. A real interface has many local structures, and this is only one model.", "method": "Plane-wave PAW DFT in our DFT code, with waves that fade out about a cutoff of 510 eV and end at 561, the one k-point (¼, ¼, ¼) and 0.01 eV of Gaussian smearing. The meta-GGA r²SCAN and the screened hybrid HSE06 each relaxed all the atoms, at a fixed lattice. The learned potential PET-MAD, which knows no charge, relaxed 34 starts near this site and proposed 7 forms. Rough neutral single points, and then the relaxed states' orbitals, suggested which charges could be stable with the Fermi level between about -1.6 and 2.5 eV on HSE06's scale below. No charge past ±4 was tried, nor past ±2 in a cell that differs from the clean one only by an O atom or an added H. r²SCAN relaxed the likeliest forms, and some that were built by rule, with the charge +2, +1 or 0. In each charge that it held, it also relaxed any new form among the lowest two that another learned potential found from those forms and 32 or more distortions. That search had two rounds, whose starts and forms are counted together, repeats included. The second had more and other distortions, and handed up to twice as many forms to r²SCAN. HSE06 relaxed the lowest of them and further starts, with the charge +2 or 0. Each charge's lowest state was then solved again, in every functional, with a free spin and a search for lower electronic states. A charge counts only if it stays at the defect. Its periodic images are removed by this study's own solution of Komsa and Pasquarello's model, with a Gaussian charge and a fitted dipole between layers of calculated permittivity, lined up at the far atoms. As a check, HSE06 relaxed each state again in a cell of twice the area, without that search. A layer's band edges are calculated apart, in the same functional on a k-mesh, and lined up by the potential at its inner atoms. They are the bulk material's, and lack a thin layer's confinement, though a monolayer's are those of the lone sheet. A crystal's have r²SCAN's shift from spin–orbit coupling, which nothing else has, and a glass's lie in the tails of its bands. No energy has vibrations or temperature.", "known_errors": "Against 10 measured levels of dangling bonds at Si and SiC under SiO₂, HSE06 was 0.58 eV off on average (28% of the gap). That failed our check, as it did no better between like cases than predicting no change. On Si its +1/0 levels were on average 0.31 eV too low (28%), and its 0/−1 levels 0.13 eV too high (12%). On SiC those of a C adatom over a second-layer C, which may not be the measured centre, were 2.01 eV too high (62%). Against 46 measured levels of main-group defects in bulk crystals, placed in the middle of such stacks' channels, HSE06 gave a value for 43, and was 0.13 eV off on average (7% of the gap). That missed our marks, but beat predicting no change between like cases. Against 24 measured levels of transition metals placed likewise, HSE06 was 0.18 eV off on average (13% of the gap). That passed our check. Against 9 measured levels in insulators, which are less surely assigned, HSE06 gave a value for 7, and was 0.54 eV off on average (8% of the insulator's calculated gap), mostly too low. That missed our marks, but beat predicting no change between like cases. Against 36 measured valence offsets at insulators, HSE06 was 0.73 eV off on average (36% of their size), mostly too low. That missed our marks, but beat predicting no change between like cases. HSE06's isotropic hyperfine couplings were a median of 22% from 9 measured ones. That missed our marks, but beat predicting no change between like cases. This stack's HSE06 barrier for holes from Ge into amorphous HfO₂, as a mean over its interfaces, is 0.86 eV (32%) under the median of 6 laboratories' measurements, which span 0.6 eV. This stack's HSE06 barrier for electrons from Ge into amorphous HfO₂, as a mean over its interfaces, is 1.05 eV (53%) over the median of 3 laboratories' measurements. A 4×4 k-mesh moved r²SCAN's formation energies of seven defects by up to 0.03 eV (about 1%) in a stack on Si that is 12 Å wide, and a Si vacancy's by 0.18 eV (about 5%) in one of 11 Å. The search for forms had one round unless the method says two, and it can miss a lower one, above all in a glass. After one round, a harder search put some charge over 0.1 eV lower in r²SCAN in 18 of 70 random defects, by 0.55 eV on average (19% of those formation energies) and up to 1.3. After two, a third round did so in 8 of 50 others, by 0.47 eV on average (23% of those formation energies) and up to 1.0. A state with fewer than two unpaired electrons had our DFT code's light search for lower electronic states, and its standard one lowered none of 180 such states. In 139 defects, VASP's r²SCAN levels on the same structures differed by 0.02 eV on average (0.8% of the first layer's HSE06 gap).", "notes": ["No vacancy was annealed. An ionic glass can close up around an ionised one, so charge +2 may reach lower forms, which would raise its levels. In two bulk cells of amorphous IGZO, anneals gained 0.5 to 0.9 eV, though much of that may have been the glass's own ageing.", "None of the other charges that were tried gave HSE06 a deep level in that range. This cell can't show a shallow level.", "The defect may have further levels in its own layer's wider gap, since a charge whose orbital lies in the bands of Ge can't be kept on it here.", "In the cell of twice the area, the stack rearranged far from the defect in charge +2, so that gives no check."], "conventions": "Edges, levels and orbitals count from each functional's own valence edge of Ge, where that layer comes nearest to the defect. A formation energy has the Fermi level there, and exchanges atoms with O₂ molecules. Atoms keep their numbers in the clean stack. The near atoms' places count from the defect's centre, with z across the layers. Each is at its periodic image nearest that, so a bond may cross the cell's edge. An IAO charge is an atom's charge in our DFT code's intrinsic atomic orbitals.", "the_site_in_the_clean_stack_in_HSE06": {"atoms": [{"atom": "O124", "bonds_angstrom": ["Hf 2.045", "Hf 2.082", "Hf 2.100"], "bond_angles_degrees": [106.5, 123.2, 125.0], "iao_charge": -0.77}], "distances_between_its_neighbours_angstrom": [3.35, 3.63, 3.68]}, "band_edges_eV": {"HSE06": {"Ge": {"valence": 0.0, "conduction": 0.67}, "amorphous HfO₂": {"valence": -1.93, "conduction": 3.63}}, "HISS": {"Ge": {"valence": 0.0, "conduction": 0.93}, "amorphous HfO₂": {"valence": -2.24, "conduction": 4.12}}, "TASK": {"Ge": {"valence": 0.0, "conduction": 0.73}, "amorphous HfO₂": {"valence": -1.51, "conduction": 3.81}}, "r²SCAN": {"Ge": {"valence": 0.0, "conduction": 0.26}, "amorphous HfO₂": {"valence": -1.39, "conduction": 3.05}}, "G₀W₀ from HSE06, in the bulk crystal, on HSE06's scale, with no like correction to the defect's levels": {"known_error": "G₀W₀'s edges aren't shown to be better than the hybrids'.", "Ge": {"valence": -0.51, "conduction": 0.27}}}, "lowest held charges as the Fermi level rises through the gap of Ge": {"HSE06": ["+2"], "HISS": ["+2"], "TASK": ["+2"], "r²SCAN": ["+2"]}, "charge_states": [{"charge": "+2", "in_HSE06": {"net_spin_moment_mu_B": 0, "atoms": [{"atom": "Hf166", "bonds_angstrom": {"O190": 1.947, "O167": 2.109, "O179": 2.114, "O115": 2.134, "O125": 2.226, "O204": 2.288}, "iao_charge_in_the_clean_stack": 1.58}, {"atom": "Hf189", "bonds_angstrom": {"O215": 2.018, "O198": 2.036, "O143": 2.038, "O173": 2.128, "O155": 2.154, "O132": 2.177, "O170": 2.677}, "iao_charge": 1.49, "iao_charge_in_the_clean_stack": 1.46}, {"atom": "Hf197", "bonds_angstrom": {"O146": 1.957, "O174": 2.002, "O143": 2.005, "O211": 2.02, "O130": 2.204, "O150": 2.375}, "iao_charge": 1.52, "iao_charge_in_the_clean_stack": 1.53}, {"atom": "O93", "bonds_angstrom": {"Ge82": 1.729, "Hf214": 2.021}, "bond_angles_degrees": [141.4], "iao_charge": -0.78, "iao_charge_in_the_clean_stack": -0.8}, {"atom": "Hf137", "bonds_angstrom": {"O186": 2.037, "O172": 2.048, "O211": 2.053, "O115": 2.063, "O167": 2.113, "O89": 2.356}, "iao_charge": 1.58}, {"atom": "O98", "bonds_angstrom": {"Ge87": 1.772, "Hf152": 2.131, "Hf214": 2.24}, "bond_angles_degrees": [98.8, 112.5, 140.2], "iao_charge": -0.77, "iao_charge_in_the_clean_stack": -0.79}, {"atom": "Hf139", "bonds_angstrom": {"O117": 2.048, "O97": 2.062, "O175": 2.064, "O120": 2.102, "O113": 2.167, "O193": 2.22}, "iao_charge": 1.54, "iao_charge_in_the_clean_stack": 1.53}, {"atom": "O111", "bonds_angstrom": {"Hf129": 1.965, "Hf142": 2.015}, "bond_angles_degrees": [150.3], "iao_charge": -0.76, "iao_charge_in_the_clean_stack": -0.79}], "distances_across_the_defect_angstrom": {"Hf189–Hf197": 3.74, "Hf166–Hf189": 3.78, "Hf166–Hf197": 4.15}, "new_bonds_angstrom": {"O99–Hf205": 2.5, "O150–Hf197": 2.37, "O170–Hf189": 2.68}, "broken_bonds_angstrom": {"O93–Hf137": 2.91, "O98–Hf139": 2.92, "O111–Hf160": 3.29, "Hf126–O175": 3.11, "Hf128–O196": 3.08, "Hf131–O143": 3.87, "O150–Hf205": 3.45}, "largest_move_of_a_host_atom_angstrom": {"within 5 Å": 1.53, "beyond": 0.64}, "included_correction_for_periodic_images_eV": 0.19, "near_atoms_angstrom": {"O143": [0.6, 1.16, -0.01], "Hf189": [-0.03, 0.91, 1.91], "O198": [-1.81, 0.51, 1.0], "Hf166": [-0.36, -2.25, -0.14], "Hf197": [-0.29, 1.57, -1.76], "O167": [1.49, -1.64, -0.95], "O170": [1.87, -0.94, 1.65], "O146": [-1.89, 0.45, -1.84], "O173": [-0.77, -0.92, 2.7], "O115": [-0.78, -1.85, -2.19], "O125": [-2.51, -1.69, -0.22], "O211": [0.93, 0.42, -2.88], "O150": [-1.64, 2.8, -0.24], "O132": [1.97, 1.77, 1.95], "Hf191": [2.34, 2.34, -0.02], "Hf194": [3.21, -0.85, 0.11], "O180": [3.19, 0.76, -1.02], "Hf137": [1.1, -1.62, -3.02], "O179": [0.81, -3.4, 1.19], "O130": [1.55, 2.77, -1.94], "O215": [-0.54, 2.77, 2.53], "O204": [-1.69, -3.07, 1.54], "O155": [0.69, 0.79, 3.94], "O190": [-0.57, -4.09, -0.75], "Hf129": [2.73, 0.42, 3.24], "O174": [-1.08, 2.98, -2.94], "O175": [-4.33, 0.02, -1.69], "Hf214": [2.72, 1.52, -3.48], "O172": [0.83, -3.64, -3.27], "O113": [-3.81, 2.61, -1.9], "O186": [2.97, -2.3, -3.45], "O89": [0.3, -1.5, -5.24], "O93": [2.48, 0.11, -4.91], "O97": [-3.69, 0.14, -4.4], "O117": [4.75, 0.12, -3.4], "O111": [3.57, 1.83, 4.33], "Hf139": [-4.93, 1.29, -3.21], "O193": [4.88, 2.66, -2.41], "Ge82": [1.41, -0.35, -6.18], "O120": [-4.32, 2.98, -4.3], "O98": [4.27, 2.45, -4.8], "Hf142": [4.81, 3.41, 4.49], "Hf152": [5.16, 4.18, -3.92], "Ge87": [4.55, 2.85, -6.5]}}, "higher_forms_without_the_electronic_search": {"HSE06": [{"eV_higher": 0.11, "net_spin_moment_mu_B": 0, "new_bonds_angstrom": {"O97–Hf122": 2.24, "O103–Hf199": 2.43, "O115–Hf197": 2.24, "Hf162–O178": 2.46, "Hf166–O170": 2.35, "Hf166–O173": 2.29}, "broken_bonds_angstrom": {"O93–Hf137": 3.53, "O115–Hf166": 3.68, "Hf122–O125": 2.99, "Hf131–O143": 3.76, "O176–Hf199": 3.07, "O180–Hf214": 2.97}}], "r²SCAN": [{"eV_higher": 0.12, "net_spin_moment_mu_B": 0, "new_bonds_angstrom": {"O103–Hf199": 2.44, "O115–Hf197": 2.24, "Hf162–O178": 2.49, "Hf166–O170": 2.35, "Hf166–O173": 2.29}, "broken_bonds_angstrom": {"O93–Hf137": 3.54, "O111–Hf160": 3.06, "O115–Hf166": 3.66, "Hf122–O125": 2.98, "Hf131–O143": 3.78, "O176–Hf199": 3.04, "O180–Hf214": 2.94}}, {"eV_higher": 0.25, "net_spin_moment_mu_B": 0, "new_bonds_angstrom": {"O103–Hf199": 2.66, "O115–Hf197": 2.43}, "broken_bonds_angstrom": {"O93–Hf137": 3.49, "O111–Hf160": 3.17, "Hf119–O190": 3.03, "Hf128–O196": 2.91, "Hf131–O143": 3.92, "O176–Hf199": 2.89}}]}}], "to_add_to_HSE06's_formation_energies_eV": {"with O from amorphous HfO₂ that is in equilibrium with the element Hf": -5.2}, "charges_tried_and_not_held": {"HSE06": {"0": "an electron lay in the stack's own empty states, wholly or in part"}, "r²SCAN": {"+1": "an electron lay in the stack's own empty states, wholly or in part", "0": "an electron lay in the stack's own empty states, wholly or in part"}}, "agreement_of_the_functionals": {"formation_energies_of_one_sign": "1 of 1"}, "run_times": ["r²SCAN relaxation in our DFT code, 9 runs (214 to 215 atoms): 189 to 1,045 s each on 16 vCPUs (AMD EPYC, Intel Xeon).", "search of the defect's forms with the learned potential PET-MAD, 2 runs (214 atoms): 210 to 319 s each on 16 vCPUs (AMD EPYC).", "r²SCAN single point with a search for lower states in our DFT code, 2 runs (214 to 215 atoms): 225 to 274 s each on 32 vCPUs (AMD EPYC, Intel Xeon).", "r²SCAN rough single points on the proposed forms in our DFT code, 2 runs (214 atoms): 336 to 569 s each on 16 vCPUs (AMD EPYC, Intel Xeon).", "relaxations with a learned potential, and not DFT, 2 runs (214 atoms): 7 to 13 s each on one shared H100.", "HSE06 relaxation in our DFT code (215 atoms): 27 s on one H200.", "HSE06 single point with a search for lower states in our DFT code (215 atoms): 64 s on one H200.", "HSE06 relaxation in our DFT code, 3 runs (214 atoms): 995 to 1,440 s each on 32 vCPUs (Intel Xeon).", "HSE06 single point with a search for lower states in our DFT code (214 atoms): 1,112 s on 60 vCPUs (AMD EPYC).", "HISS single point with a search for lower states in our DFT code (214 atoms): 84 s on one H100.", "HISS single point with a search for lower states in our DFT code (215 atoms): 97 s on one H200.", "TASK single point with a search for lower states in our DFT code (214 atoms): 19 s on one H100.", "TASK single point with a search for lower states in our DFT code (215 atoms): 187 s on 32 vCPUs (AMD EPYC).", "r²SCAN relaxation in our DFT code (215 atoms): 17 s on one H100.", "HSE06 relaxation in our DFT code, 2 runs (429 to 430 atoms): 68 to 188 s each on one H100."]}